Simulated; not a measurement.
{"material": "amorphous Ge₂₂Se₇₈", "nominal_atomic_percent": {"Ge": 22.0, "Se": 78.0}, "how_its_cells_were_made": "A learned potential (a NEP) cooled 6 melts of about 100 atoms (starting temperature 1200 K) at 0.7 K/ps, under 0.3 GPa, and another, PET-MAD, annealed them. VASP, in r²SCAN+rVV10 without spin, then relaxed each glass's atoms and volume at 0 K. The melts were cooled under a load, which was chosen to bring six trial glasses near their measured densities. So fast a quench leaves more disorder than a real glass has, and the composition may really crystallise or unmix.", "cell": "Number 1 of 5. One cell's values scatter about the glass's.", "atoms_in_the_cell": {"Ge": 22, "Se": 78}, "structure": {"method": "A learned potential's quench, last relaxed in r²SCAN+rVV10 by our DFT code.", "cubic_cell_side_angstrom": 14.58, "positions_angstrom": {"Ge": [[14.35, 10.25, 13.71], [7.27, 9.49, 7.51], [0.25, 1.88, 2.61], [2.95, 8.42, 12.95], [7.35, 1.88, 4.9], [8.87, 3.82, 9.31], [8.9, 6.45, 0.82], [4.32, 1.26, 6.51], [6.55, 4.02, 2.09], [2.51, 9.55, 3.55], [12.66, 7.42, 3.89], [2.11, 5.28, 11.39], [8.91, 13.31, 14.3], [11.28, 10.62, 13.46], [4.26, 8.12, 6.31], [12.52, 2.07, 0.18], [13.55, 0.49, 7.84], [10.46, 1.65, 6.85], [6.05, 13.99, 12.29], [9.28, 7.16, 8.67], [12.5, 4.48, 3.04], [3.89, 6.2, 4.05]], "Se": [[10.86, 13.88, 6.4], [0.16, 2.88, 0.48], [2.07, 7.3, 2.94], [10.37, 9.1, 9.54], [10.6, 5.23, 8.4], [6.99, 1.75, 2.56], [10.84, 5.74, 14.11], [1.98, 1.89, 6.45], [11.97, 2.32, 12.46], [3.71, 6.16, 12.85], [8.97, 3.86, 11.68], [12.89, 9.84, 11.86], [12.64, 14.31, 0.56], [5.64, 3.18, 5.96], [11.31, 5.65, 4.74], [8.57, 7.81, 6.51], [9.0, 1.53, 8.7], [12.83, 8.57, 6.99], [6.92, 6.34, 14.07], [13.97, 13.95, 11.17], [2.23, 9.65, 11.02], [4.22, 4.48, 2.47], [9.47, 2.95, 5.15], [8.21, 5.5, 2.94], [8.62, 1.07, 14.0], [5.7, 7.66, 4.44], [14.52, 5.01, 12.32], [7.41, 11.86, 2.51], [12.34, 13.86, 9.48], [5.0, 9.44, 13.63], [9.49, 13.01, 2.0], [4.28, 10.57, 2.3], [13.25, 6.4, 1.83], [3.81, 13.72, 9.5], [4.67, 2.85, 11.99], [5.6, 12.53, 10.42], [2.71, 11.74, 12.02], [3.22, 5.94, 6.33], [5.19, 8.72, 8.39], [2.53, 1.24, 3.06], [9.17, 9.53, 13.77], [12.08, 10.42, 5.79], [4.22, 0.79, 13.06], [7.43, 6.65, 10.07], [14.11, 1.65, 11.7], [1.89, 13.97, 4.34], [6.85, 4.01, 14.31], [8.39, 10.4, 9.45], [1.11, 8.45, 14.45], [7.26, 14.24, 5.7], [1.86, 6.82, 9.52], [12.53, 2.62, 7.43], [6.72, 12.42, 13.95], [10.52, 12.71, 12.63], [0.99, 12.29, 13.62], [13.77, 4.54, 10.14], [14.29, 3.49, 4.23], [9.26, 8.74, 1.39], [14.45, 7.86, 5.39], [4.95, 14.02, 5.11], [1.22, 0.94, 8.52], [0.53, 10.84, 3.16], [12.69, 10.6, 0.79], [5.0, 1.05, 8.76], [8.11, 10.37, 4.14], [13.22, 0.1, 2.81], [13.14, 13.9, 5.82], [3.06, 3.35, 10.34], [7.98, 0.71, 11.76], [6.56, 11.02, 5.87], [9.91, 6.04, 12.04], [14.07, 6.71, 9.32], [5.22, 8.67, 1.25], [1.71, 12.66, 2.32], [6.8, 4.85, 8.69], [11.23, 9.36, 3.85], [11.06, 3.01, 1.83], [2.79, 9.91, 5.88]]}}, "density": {"method": "The volume that VASP's r²SCAN+rVV10 gave after the learned potential's quench.", "known_error": "It was about 4% under the measured density in 32 chalcogenide glasses and films.", "g_per_cm3": 4.16}, "thermal_conductivity": {"method": "Calculated by the harmonic theory of Allen and Feldman, in r²SCAN+rVV10 without spin, by our plane-wave PAW DFT code. That relaxed the cell's atoms again at its volume, to 0.003 eV/Å, and found its force constants by perturbation theory, at 300 eV and Γ. They were interpolated to 4×4×4 wavevectors, with the long-ranged forces of the Born charges. A mode's diffusivity sums its couplings to the others by the heat flux, and we gave that sum's delta function a Gaussian's standard deviation of 0.39 meV, which is four spacings of the lower half of the modes. The modes have Bose–Einstein statistics, and the structure is frozen at every temperature. Anharmonicity, the long free paths of sound waves, any electrons' heat and a film's interfaces are left out.", "known_error": "It usually reads low, and it failed its check on changes. For about 35 chalcogenide glasses and films at room temperature, it gave a median of about 0.75 of the measured value, and 0.6 to 1.15 for eight in ten. Most bulk selenides read about 0.7, as did Ge₂Sb₂Te₅, the best-measured film, while one laboratory's films and two Te-rich glasses mostly read high. It followed the changes among bulk Ge–Ga–Se glasses, but among like tellurides it did worse than assuming none. Other temperatures are unchecked, and many such glasses soften or crystallise below 600 K.", "cautions": ["Some of these results are doubtful; see the notes after them."], "at_300_k_w_per_m_k": 0.135, "along_x_y_and_z_at_300_k_w_per_m_k": [0.129, 0.131, 0.145], "by_temperature_w_per_m_k": {"100 K": 0.121, "150 K": 0.129, "200 K": 0.132, "250 K": 0.134, "300 K": 0.135, "400 K": 0.136, "500 K": 0.137, "600 K": 0.137}, "notes_on_the_results": {"cautions": ["In this cell, some interpolated modes away from Γ are imaginary, and are left out."]}}, "dielectric_response": {"method": "Perturbation theory in r²SCAN+rVV10 by our DFT code, on one shifted k-point, with the ions' part from the harmonic modes at Γ. One soft mode can dominate that part in a cell.", "known_error": "These weren't checked against measurements, and defect levels in a quenched cell's gap can inflate them. In 99 chalcogenide cells the electronic constant was a median 6% above that of a method in VASP, and the static one 9%. In this cell, the program warned that the k-points may be too few for this response.", "electronic_dielectric_constant": 6.35, "static_dielectric_constant": 8.08, "mean_born_charges_e": {"Ge": 2.33, "Se": -0.66}}, "notes_on_the_results": {"remarks": ["One melt gave no relaxation. The relaxation stalled."]}, "run_times": ["r²SCAN+rVV10 relaxation, perturbation theory with a field and Allen–Feldman sums in our DFT code (100 atoms): 1,256 s on 16 vCPUs (AMD EPYC)."]}